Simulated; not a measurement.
{"formula": "Mg2GeS4", "space_group": "Pnma", "property": "point defect", "of": {"defect": "interstitial Ge"}, "method": {"name": "HSE06 supercell at one k-point, with the atoms held where r²SCAN left them after a search in PBEsol, and corrected for its size", "program": "VASP 6.6.1, with our DFT code for the band gap and the permittivities, and pydefect 0.10.1 for the correction", "known_error": "This sort of defect wasn't checked systematically, but donors' levels deeper than 0.1 eV were 0.3 eV from measured ones on average, and anion vacancies' 0.5 eV."}, "notes": ["Charges from +4 to 0 were calculated, in a supercell of 56 atoms whose images lie 9.6 Å apart. There, at one mean-value k-point, away from Γ, VASP relaxed 20 defect structures with PBEsol, and then, with r²SCAN, the best at each charge that the defect held. A relaxation stops, often at its first step in the second functional, once it is predicted to gain under 4 meV more in the first or 8 meV in the second, and that gain is counted. One that runs out of steps may have up to 50 meV left. The size correction (after Kumagai and Oba) uses a static permittivity of 8.8 to 10.0 by axis.", "Only its likeliest places were calculated, so a lower one may have been missed. Only the nearest neighbours are listed, so longer bonds may be left out.", "The remaining notes are on the crystal's structure and ground state.", "The gap in r²SCAN is typically 20 to 30% too narrow, by our tests."], "caution": "Some of these results are doubtful; see the notes after them.", "values": {"host_band_gap_eV": 3.5, "stable_charges": [4, 2, 0], "further_charges_may_be_stable": true, "transition_levels": [{"charges": "+4/+2", "above_valence_band_eV": 0.55, "below_conduction_band_eV": 2.95}, {"charges": "+2/0", "above_valence_band_eV": 2.14, "below_conduction_band_eV": 1.35}]}, "structure": {"cell": {"a": 12.83, "b": 7.463, "c": 6.024}, "sites": [["Mg", "4a", 0, 0, 0], ["Mg", "4c", 0.2307, 0.25, 0.4957], ["Ge", "4c", 0.4107, 0.25, 0.913], ["S", "4c", 0.0685, 0.25, 0.744], ["S", "4c", 0.4075, 0.25, 0.2763], ["S", "8d", 0.167, 0.5179, 0.2492]], "relaxed_in": "r²SCAN", "starting_structure": "a calculated one from the Materials Project"}, "ground_state": {"method": "r²SCAN", "program": "our DFT code", "energy_above_hull_meV_per_atom": 0, "magnetic_order": "none"}, "notes_on_the_results": {"notes": ["VASP then ran HSE06 on five of the defect's structures and on the perfect cell, with the atoms held. Those are the states that were stable in r²SCAN or might become so, and the hybrid hasn't tested any other charge. The valence-band top is the perfect cell's highest level, moved by r²SCAN's step from its k-point to the true top, and the gap of 3.5 eV is HSE06's by our DFT code.", "As the Fermi level rises through the gap, the defect's charge goes from +4 to +2, then 0. (+4/+2) lies 0.55 eV above the valence-band top and 2.95 eV below the conduction-band bottom. It takes more than one electron at once (negative U), and there the charge +3 lies 0.27 eV higher. (+2/0) lies 2.14 eV above the valence-band top and 1.35 eV below the conduction-band bottom. It takes more than one electron at once (negative U), and there the charge +1 lies 0.12 eV higher. No negative state was found to be stable in the gap.", "Counting from the valence-band top, the study from r²SCAN's energies, in the same gap, has (+4/+2) at 0.57 eV; (+2/0) at 2.18 eV.", "At a charge of +2, it has 5 S at 2.44 to 2.65 Å and 1 Ge at 2.85 Å. At a charge of 0, it has 3 S at 2.20 to 2.64 Å and 1 Mg at 2.66 Å, and one Mg atom has moved 1.9 Å away from it. At a charge of +4, it has 4 S at 2.21 to 2.26 Å, and one Mg atom has moved 1.9 Å away from it.", "No run was made at a negative charge, since the search stops where PBEsol shows no level of the defect's own for more electrons, so such a state isn't ruled out.", "HSE06 often makes so wide a gap too narrow, by a few tenths of an eV or, in the widest, by over 2 eV, so levels may lie further from one edge or both than is given, and one just inside the true gap may be missed."]}, "run_times": {"this_property": ["Our DFT code, r²SCAN single point (28 atoms, 18 k-points): 12 s on 4 vCPUs (AMD EPYC).", "Our DFT code, HSE06 single point with band energies (28 atoms, 18 k-points, bands at 1 k-point): 98 s on 32 vCPUs (AMD EPYC).", "Our DFT code, r²SCAN single point with band energies (28 atoms, 32 k-points, bands at 4 k-points): 22 s on 4 vCPUs (AMD EPYC).", "Our DFT code, r²SCAN DFPT Γ-point phonons, permittivity and Born charges with their ground state (28 atoms, 36 k-points, further k-points of its own for the field's response): 2.9 min on 16 vCPUs (AMD EPYC).", "pydefect, finite-size charge corrections, 22 runs: 2 to 3 s each on 4 vCPUs (AMD EPYC), summing to 50 s.", "Its runs, timed or not, include those on the perfect crystal, and the semilocal search for the defect's structures."]}}